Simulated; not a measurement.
{"formula": "Ni14RhGa", "space_group": "Amm2", "property": "electric field gradients and quadrupole couplings", "method": {"name": "r²SCAN", "program": "our DFT code", "known_error": "In our tests on 74 crystals, none a known magnet or with a U, 83 quadrupole couplings lay typically 10% from the measured ones, but small ones can be far off, and in four salts with nearly degenerate d orbitals Fe's Mössbauer splittings were mostly 1.6 to 3 times too large."}, "notes": ["The gradients are for atoms at rest. Vzz is the tensor's principal value of largest size. A coupling is the size of eQVzz/h, for the isotope's tabulated quadrupole moment Q (Stone, IAEA, INDC(NDS)-0833, 2021). A site's number counts its element's sites in the structure's order.", "The gradients are those of the magnetic state, whose order, uneven filling of the orbitals or slight distortion can give a site a gradient or an asymmetry that the structure's symmetry forbids. Where it makes a site's atoms differ, the largest is given. An NQR line leaves out the hyperfine field of that order, which would split it.", "The remaining notes are on the crystal's structure and ground state.", "r²SCAN can give a metal moments that are too large, or that the real one lacks, and can choose the wrong order."], "caution": "Some of these results are doubtful; see the notes after them.", "values": {"sites": {"Ni1": {"Vzz_1e21_V_per_m2": -1.5, "asymmetry": 0.43, "isotope": "61Ni", "quadrupole_coupling_size_MHz": 5.89, "highest_NQR_line_MHz": 3.03}, "Ni2": {"Vzz_1e21_V_per_m2": 2.29, "asymmetry": 0.02, "isotope": "61Ni", "quadrupole_coupling_size_MHz": 8.99, "highest_NQR_line_MHz": 4.49}, "Ni3": {"Vzz_1e21_V_per_m2": -1.47, "asymmetry": 0.93, "isotope": "61Ni", "quadrupole_coupling_size_MHz": 5.77, "highest_NQR_line_MHz": 3.28}, "Ni4": {"Vzz_1e21_V_per_m2": 1.56, "asymmetry": 0.56, "isotope": "61Ni", "quadrupole_coupling_size_MHz": 6.13, "highest_NQR_line_MHz": 3.22}, "Ni5": {"Vzz_1e21_V_per_m2": 0.28, "asymmetry": 0.18, "isotope": "61Ni", "quadrupole_coupling_size_MHz": 1.08, "highest_NQR_line_MHz": 0.543}, "Ni6": {"Vzz_1e21_V_per_m2": -1.62, "asymmetry": 0.34, "isotope": "61Ni", "quadrupole_coupling_size_MHz": 6.33, "highest_NQR_line_MHz": 3.22}, "Ni7": {"Vzz_1e21_V_per_m2": -1.31, "asymmetry": 0.26, "isotope": "61Ni", "quadrupole_coupling_size_MHz": 5.11, "highest_NQR_line_MHz": 2.58}, "Rh": {"Vzz_1e21_V_per_m2": 2.17, "asymmetry": 0.57}, "Ga": {"Vzz_1e21_V_per_m2": -3.6, "asymmetry": 0.16, "Vzz_axis": "along b (towards a neighbouring Rh)", "isotope": "69Ga", "quadrupole_coupling_size_MHz": 14.9, "highest_NQR_line_MHz": 7.48}}}, "structure": {"cell": {"a": 8.142, "b": 4.966, "c": 8.665}, "sites": [["Ni", "2a", 0, 0, 0.0001], ["Ni", "2a", 0, 0, 0.5], ["Ni", "4c", 0.2453, 0, 0.1645], ["Ni", "4c", 0.2478, 0, 0.6657], ["Ni", "4d", 0, 0.2503, 0.749], ["Ni", "4e", 0.5, 0.2486, 0.0807], ["Ni", "8f", 0.2443, 0.2488, 0.9169], ["Rh", "2b", 0.5, 0, 0.3297], ["Ga", "2b", 0.5, 0, 0.831]], "relaxed_in": "r²SCAN", "starting_structure": "a calculated one from the Alexandria database"}, "ground_state": {"method": "r²SCAN", "program": "our DFT code", "energy_above_hull_meV_per_atom": 53, "magnetic_order": "ferromagnetic"}, "notes_on_the_results": {"notes": ["By Löwdin's projections, Ga's p orbital along the axis of Vzz holds 0.92 electrons, and the two across it 0.93 each on average. These counts move charge from anions to cations, so they compare only between sites with like neighbours, and to about 0.03 electron. In our tests an imbalance of under 0.2 electron followed the gradient poorly.", "The gradient at Ni1, Ni2, Ni3, Ni4, Ni5, Ni6 and Ni7 is less sure than the known error says. In our repeats of gradients over 0.3 × 10²¹ V/m² that passed our other checks, our DFT code's and VASP's sizes differed by over a quarter at 17 of 48 sites of Ni and 12 of 44 of Ir, against 4% of all others.", "At Ni1, Ni2, Ni3, Ni4, Ni5, Ni6, Ni7 and Rh, a coarser mesh of k-points may change the gradient by up to a quarter, or by 0.04 × 10²¹ V/m² where it is small.", "Where the asymmetry is near 1, Vzz's sign and axis say little."]}, "run_times": {"this_property": ["Our DFT code, r²SCAN single point with electric field gradients, 2 runs (16 atoms, spin-polarised): 3.3 min (480 k-points) and 6.2 min (1,080 k-points) on 16 vCPUs (Intel Xeon).", "Our DFT code, r²SCAN single point (16 atoms, 1,296 k-points, spin-polarised): 4.8 min on 16 vCPUs (AMD EPYC).", "Together these used 3.8 vCPU-hours."]}}